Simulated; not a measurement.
{"formula": "Co2Mn3S8", "space_group": "C2/m", "property": "Bader charges", "method": {"name": "r²SCAN, with Bader's analysis of the density", "program": "our DFT code", "known_error": "In our tests on over 100 crystals, our DFT code's and VASP's mean charges of an element differed by 0.01 e in the median, and by about 0.3 e at most, in perchlorates, where our DFT code's match a calculation with all the electrons."}, "notes": ["Sites are numbered by element in the order of the structure's list, and are given only where an element's atoms differ by 0.05 e or more.", "A Bader charge is not an oxidation state: in a salt it's usually smaller, and in an alloy it also counts how the atoms share the space.", "Our own script averages the atoms' charges, and gives any maximum of the density on a bond between two like atoms of a non-metal or metalloid to those atoms.", "The remaining notes are on the crystal's structure and ground state.", "r²SCAN can choose the wrong magnetic order, or give one to a crystal that really has none."], "caution": "The crystal's structure or ground state is in some doubt; see the notes after the results.", "structure": {"cell": {"a": 11.63, "b": 6.73, "c": 6.217, "beta": 109.22}, "sites": [["Co", "4i", 0.2515, 0, 0.5117], ["Mn", "2a", 0, 0, 0], ["Mn", "4h", 0, 0.252, 0.5], ["S", "4i", 0.122, 0, 0.7261], ["S", "4i", 0.3738, 0, 0.2899], ["S", "8j", 0.1334, 0.241, 0.2902]], "relaxed_in": "r²SCAN", "starting_structure": "a calculated one from the Alexandria database"}, "values": {"mean_charges_e": {"Co": 0.84, "Mn": 1.33, "S": -0.71}, "charges_of_unlike_sites_e": {"S1": -0.79, "S2": -0.63, "S3": -0.72}, "mean_basin_volumes_Å3": {"Co": 9.2, "Mn": 9.7, "S": 22.8}}, "ground_state": {"method": "r²SCAN", "program": "our DFT code", "energy_above_hull_meV_per_atom": 56, "magnetic_order": "antiferromagnetic"}, "notes_on_the_results": {"notes": ["The remaining notes are on the crystal's structure and ground state.", "Without a U, the gap in r²SCAN of a compound with moments on an open d shell can be several times too narrow."]}, "run_times": {"this_property": ["Our DFT code, r²SCAN single point with Bader charges (26 atoms, 90 k-points, spin-polarised): 59 s on 16 vCPUs (AMD EPYC)."]}}